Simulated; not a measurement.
{"formula": "La3Mn2Sb3O14", "space_group": "R-3m", "property": "vacancy", "of": {"defect": "Sb vacancy", "charge": 0}, "method": {"name": "r²SCAN+U (U = 1.7 eV on Mn) supercell, relaxed in a fixed cell", "program": "dft", "known_error": ""}, "notes": ["It is in a ferrimagnetic supercell of 88 atoms that repeats every 10.6 Å.", "In the compound the chemical potential of Sb is at most its element's, and wherever it is lower, the vacancy costs less by as much.", "Only the neutral defect was calculated, though in a crystal with a gap a charged one may cost less.", "The values leave out spin–orbit coupling.", "The remaining notes are on the crystal's structure and ground state.", "In our tests on oxides of divalent Mn or Ni, the gap in r²SCAN with a U was mostly too narrow, by up to 1.8 eV.", "r²SCAN+U can choose the wrong magnetic order, or give one to a crystal that really has none."], "caution": "The crystal's structure or ground state is in some doubt; see the notes after the results.", "structure": {"cell": {"a": 7.566, "c": 17.813}, "sites": [["La", "9d", 0.5, 0, 0.5], ["Mn", "3a", 0, 0, 0], ["Mn", "3b", 0, 0, 0.5], ["Sb", "9e", 0.5, 0, 0], ["O", "6c", 0, 0, 0.1131], ["O", "18h", 0.1312, 0.8688, 0.6852], ["O", "18h", 0.1472, 0.8528, 0.4415]], "relaxed_in": "r²SCAN+U (U = 1.7 eV on Mn)", "starting_structure": "a calculated one from the Materials Project"}, "values": {"formation_energy_with_its_atom_put_in_its_element_eV": 6.92, "element_as": "rhombohedral Sb (space group R-3m)", "change_of_net_moment_muB": 5.0}, "ground_state": {"method": "r²SCAN+U", "program": "dft", "energy_above_hull_meV_per_atom": 0, "magnetic_order": "ferrimagnetic", "kind_of_order_is_decided_in_this_method": false}, "notes_on_the_results": {"notes": ["Relaxing moves the nearest atoms: 6 O by 0.23 to 0.36 Å outwards. The distances that shorten by 0.4 Å or more, to under 3.6 Å, are 1 Mn–O from 2.19 to 1.76 Å, 4 Mn–O from 2.67 to 2.09 Å and 2 O–O from 3.34 to 2.91 Å. One further Mn atom moves by 0.7 Å.", "The crystal's gap in r²SCAN+U is 1.59 eV, and the vacancy leaves 3.0 empty states in it, about 0.7 eV above the valence band. Further empty levels lie down to about 0.2 eV under the conduction band.", "If Sb's charge in the crystal is +5, as was assumed, its vacancy leaves five holes. A U can hold them on single atoms, so relaxations were started with them on chosen atoms, and with none chosen. In the lowest, they go mainly to 2 Mn at 3.7 Å and 2 Mn at 6.5 Å from the empty site. The moment within those atoms' spheres is 2.5 to 3.4 μB, against 4.3 in the crystal. Of the four starts, two ended in that state. The start on 2 Mn at 3.7 Å, 2 Mn at 3.8 Å and 1 Mn at 6.3 Å ended with them on 2 Mn at 3.7 Å and 2 Mn at 6.5 Å, 0.03 eV higher. The start with none chosen ended with them partly on 2 Mn at 3.7 Å and 2 Mn at 6.5 Å, 0.13 eV higher, and with a net moment of 3.0 μB in the cell against the lowest's 5.0. No start put a lone hole on a single anion. Other placements may be lower.", "The vacancy is set against the supercell relaxed without it, which lies 0.18 eV under the undistorted crystal. One La lies 8.9 Å away, about as far as the supercell reaches, yet its bond to one O, which is 6.3 Å from the defect, goes from 2.68 to 2.56 Å. So the distortion may be that of the defect and its copies together, and a lone one's may differ. A learned potential (PET-OMat) gave DFT its first guess. It finds the crystal itself ready to distort, as DFT does, so it didn't look for other minima, and one may be lower. Five further starting structures for DFT had a new bond or two between the vacancy's anions, or one anion moved into the empty site. Those gave no clearly lower form. Also relaxed: the same site from a starting structure with bonded anions, 1.75 eV higher (its largest move is O's 1.42 Å and its shortest new contact is O–O at 1.45 Å); the same site from a starting structure with bonded anions, 3.80 eV higher (its largest move is O's 2.05 Å and its shortest new contact is O–O at 1.46 Å).", "The remaining notes are on the crystal's structure and ground state.", "The magnetic order is undecided, since the lowest states are too close to rank with confidence."]}, "run_times": {"this_property": ["The learned potential PET-OMat, relaxations of a supercell with a vacancy (87 atoms, 1 defect position): 61 s on 16 vCPUs (AMD EPYC).", "r²SCAN+U relaxation in a fixed cell, 20 runs (2×2×2 k-mesh, spin-polarised): from 2.4 min (88 atoms, 8 steps) to 23 min (87 atoms, 26 steps) on 16 vCPUs, summing to 3.0 h.", "r²SCAN+U single point (22 atoms, 32 k-points, spin-polarised): 25 s on 4 vCPUs (Intel Xeon).", "r²SCAN+U single point, 3 runs (spin-polarised): from 14 s (22 atoms, 108 k-points) to 5.0 min (87 atoms, 3×3×3 k-mesh) on 16 vCPUs (Intel Xeon), summing to 8.7 min.", "Together these used 50 vCPU-hours.", "Its runs, timed or not, include those on the perfect crystal, but not any shared ones behind its element's energy."]}}